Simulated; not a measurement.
{"formula": "ZnRhF6", "space_group": "R-3", "property": "phonon spectrum", "method": {"name": "harmonic phonons by finite displacements in r²SCAN", "program": "The DFT code for the forces and phonopy 4.13 for the interpolation, with our own scripts for the force constants and sums", "known_error": "In our tests of r²SCAN on magnetic insulators, mostly with a U, the highest optical frequency at Γ, without any longitudinal shift, was typically 1% from the measured one and at worst 35% (17 crystals), and the entropy, which lacks the spins' part, up to 22% too low (4)."}, "notes": ["The force constants are from frozen waves at 8 distinct wavevectors, on a superlattice that is at least 14 Å across.", "The LO–TO splitting is from Born charges and ε∞ found by perturbation theory with PBEsol+U, on the crystal as relaxed in PBEsol+U, with a U of 3.5 eV on Rh, so the longitudinal modes and the highest frequency are less sure than the rest.", "The optical frequencies at Γ are without the shift of the longitudinal modes.", "The sums over the modes are given whether or not the crystal survives to each temperature, and leave out anharmonicity, thermal expansion and the spins' part.", "An instability between the calculated wavevectors could be missed, as could a weak one to a uniform strain.", "The Debye temperature is that of a Debye spectrum with the same mean frequency, and can lie far from the usual one, which rests on the sound waves.", "The dispersion's lines are in the reciprocal axes of the conventional cell, and run from Γ up to the wave that doubles the primitive cell. A point with * is interpolated, which is least sure for the lowest branches, and can make a real mode imaginary. At ζ = 0 the longitudinal modes have their shift for that direction.", "Wavevectors q are in the reciprocal axes of the conventional cell.", "The remaining notes are on the crystal's structure and ground state.", "r²SCAN can choose the wrong magnetic order, or give one to a crystal that really has none."], "caution": "The crystal's structure or ground state is in some doubt; see the notes after the results.", "values": {"has_imaginary_modes": false, "highest_frequency_cm-1": 665, "optical_frequencies_at_gamma_cm-1": [137, 137, 165, 165, 177, 213, 213, 227, 247, 247, 254, 255, 341, 352, 352, 355, 355, 565, 566, 566, 612], "highest_longitudinal_frequency_at_gamma_cm-1": 650, "frequencies_at_zone_boundary_cm-1": {"q = (0, 1/2, 1)": [67, 71, 98, 126, 134, 171, 175, 176, 180, 220, 225, 235, 235, 259, 267, 331, 345, 351, 356, 508, 569, 578, 578, 594], "q = (0, 0, 3/2)": [84, 84, 99, 99, 132, 148, 164, 164, 212, 212, 218, 256, 273, 273, 297, 321, 321, 331, 368, 368, 543, 543, 583, 665], "q = (1/2, 0, 1/2)": [85, 98, 100, 102, 107, 141, 152, 179, 199, 210, 232, 265, 270, 293, 294, 310, 316, 351, 364, 436, 543, 549, 596, 652]}, "dispersion_cm-1": {"(ζ, 0, 0)": {"ζ = 0": [0, 0, 0, 137, 137, 165, 177, 187, 213, 223, 227, 247, 247, 254, 255, 341, 352, 352, 355, 364, 565, 566, 612, 646], "ζ = 3/8*": [68, 68, 99, 109, 119, 153, 168, 176, 202, 205, 243, 249, 262, 267, 298, 308, 342, 345, 381, 412, 549, 564, 597, 644], "ζ = 3/4": [59, 95, 99, 105, 130, 146, 164, 177, 203, 211, 226, 252, 264, 284, 292, 312, 318, 351, 362, 408, 546, 575, 586, 642], "ζ = 9/8*": [61, 73, 105, 113, 123, 159, 165, 169, 207, 217, 222, 253, 258, 273, 288, 314, 335, 339, 354, 398, 549, 559, 588, 654], "ζ = 3/2": [67, 71, 98, 126, 134, 171, 175, 176, 180, 220, 225, 235, 235, 259, 267, 331, 345, 351, 356, 508, 569, 578, 578, 594]}, "(ζ, ζ, 0)": {"ζ = 0": [0, 0, 0, 137, 137, 165, 177, 187, 213, 223, 227, 247, 247, 254, 255, 341, 352, 352, 355, 364, 565, 566, 612, 646], "ζ = 1/6*": [41, 70, 74, 110, 132, 166, 170, 177, 199, 209, 242, 248, 254, 271, 282, 321, 335, 353, 374, 399, 550, 571, 601, 644], "ζ = 1/4": [59, 91, 99, 105, 127, 142, 165, 173, 203, 213, 238, 246, 261, 287, 297, 305, 324, 349, 379, 426, 544, 576, 593, 637], "ζ = 1/3*": [75, 79, 95, 124, 127, 138, 164, 174, 201, 218, 228, 242, 263, 282, 286, 315, 329, 341, 375, 452, 553, 580, 587, 623], "ζ = 1/2": [67, 71, 98, 126, 134, 171, 175, 176, 180, 220, 225, 235, 235, 259, 267, 331, 345, 351, 356, 508, 569, 578, 578, 594]}, "(0, 0, ζ)": {"ζ = 0": [0, 0, 0, 137, 137, 165, 165, 212, 213, 213, 227, 247, 247, 254, 260, 348, 352, 352, 355, 355, 566, 566, 612, 650], "ζ = 3/8*": [27, 27, 43, 134, 134, 165, 165, 199, 213, 213, 233, 250, 250, 256, 262, 341, 341, 346, 364, 364, 562, 562, 608, 654], "ζ = 3/4*": [52, 52, 81, 124, 124, 165, 165, 180, 212, 212, 230, 257, 258, 258, 275, 330, 330, 342, 368, 368, 554, 554, 597, 660], "ζ = 9/8*": [73, 73, 110, 110, 113, 163, 164, 164, 212, 212, 222, 256, 268, 268, 290, 323, 323, 335, 369, 369, 546, 546, 587, 664], "ζ = 3/2": [84, 84, 99, 99, 132, 148, 164, 164, 212, 212, 218, 256, 273, 273, 297, 321, 321, 331, 368, 368, 543, 543, 583, 665]}}, "density_of_states": {"bin_width_cm-1": 40, "percent_of_modes": [1, 6, 9, 9, 11, 11, 12, 7, 11, 3, 2, 1, 0, 3, 9, 3, 2]}, "mean_frequency_cm-1": 284, "mean_frequency_by_element_cm-1": {"Zn": 176, "Rh": 280, "F": 303}, "debye_temperature_of_the_mean_frequency_K": 545, "widest_gap_cm-1": 35, "branch_groups": [{"branches": 20, "range_cm-1": [0, 508], "kinetic_energy_percent": {"F": 74, "Zn": 15, "Rh": 11}}, {"branches": 4, "range_cm-1": [543, 665], "kinetic_energy_percent": {"F": 80, "Rh": 20}}], "zero_point_energy_meV_per_atom": 52.9, "vibrational_free_energy_meV_per_atom": {"50 K": 53, "100 K": 50, "200 K": 38, "298 K": 18, "600 K": -84, "1000 K": -277}, "vibrational_entropy_J_per_K_mol_atoms": {"50 K": 1.9, "100 K": 6.6, "200 K": 16.3, "298 K": 24.0, "600 K": 39.8, "1000 K": 52.1}, "isochoric_heat_capacity_J_per_K_mol_atoms": {"50 K": 3.9, "100 K": 10.2, "200 K": 17.6, "298 K": 20.8, "600 K": 23.7, "1000 K": 24.5}, "isochoric_specific_heat_at_298_K_J_per_g_K": 0.59, "mean_on_site_force_constant_N_per_m": {"Zn": 150, "Rh": 730, "F": 131}, "rms_displacement_along_one_axis_at_298_K_Å": {"Zn": 0.099, "Rh": 0.081, "F": 0.117}, "rms_displacement_along_one_axis_at_0_K_Å": {"Zn": 0.045, "Rh": 0.034, "F": 0.064}, "rms_displacement_by_axis_at_298_K_Å": {"Zn": {"c": 0.096, "perpendicular to c": 0.101}, "Rh": {"c": 0.079, "perpendicular to c": 0.083}, "F": {"c": 0.12, "perpendicular to c": 0.115}}}, "structure": {"cell": {"a": 4.978, "c": 13.664}, "sites": [["Zn", "3a", 0, 0, 0], ["Rh", "3b", 0, 0, 0.5], ["F", "18f", 0.0118, 0.3628, 0.2486]], "relaxed_in": "r²SCAN", "starting_structure": "a calculated one from the Materials Project"}, "ground_state": {"method": "r²SCAN", "program": "dft", "energy_above_hull_meV_per_atom": 0, "magnetic_order": "ferromagnetic", "kind_of_order_is_decided_in_this_method": false}, "notes_on_the_results": {"notes": ["The zone's boundary is listed only where a wave doubles the cell. The softest mode there has 38% of its kinetic energy on Rh, 31% on F and 31% on Zn.", "The forces are those of its calculated ferromagnetic order at 0 K.", "The remaining notes are on the crystal's structure and ground state.", "The magnetic order is undecided, since the lowest states are too close to rank with confidence.", "The gap depends on the order: in r²SCAN and on the same k-points, another state, with opposed spins and no net moment, has a gap that is 0.06 eV wider.", "Without a U, the gap in r²SCAN of a compound with moments on an open d shell can be several times too narrow.", "The ground state leaves out spin–orbit coupling, which is strong on Rh, and can change or remove the moments, and with them the order and any gap."]}, "run_times": {"this_property": ["r²SCAN single point, 91 runs (spin-polarised): from 13 s (8 atoms, 864 k-points) to 4.0 min (32 atoms, 216 k-points) on 16 vCPUs (AMD EPYC), summing to 3.4 h.", "PBEsol+U single point, 6 runs (8 atoms, spin-polarised): from 5 s (4×4×4 k-mesh, light settings) to 13 s (8×8×8 k-mesh) on 4 vCPUs (AMD EPYC), summing to 46 s.", "PBEsol+U search for the lowest filling of the orbitals, 2 runs (8 atoms, 3×3×3 k-mesh, spin-polarised, light settings): 3 to 13 s each on 4 vCPUs (AMD EPYC).", "PBEsol+U relaxation (8 atoms, 6×6×6 k-mesh, spin-polarised, 6 steps): 15 s on 4 vCPUs (AMD EPYC).", "PBEsol+U single point with band energies (8 atoms, 432 k-points, bands at 247 k-points, spin-polarised): 11 s on 16 vCPUs (AMD EPYC).", "PBEsol+U single point with band energies (8 atoms, 432 k-points, bands at 41 k-points, spin-polarised): 13 s on 4 vCPUs (AMD EPYC).", "PBEsol+U DFPT permittivity and Born charges with their ground state (8 atoms, 6×6×6 k-mesh, 6×6×6 k-mesh for the field's response in a reduced basis, 8×8×8 k-mesh for the sum of the electric susceptibility, spin-polarised): 1.8 min on 16 vCPUs (AMD EPYC).", "phonopy, phonon spectrum and thermal properties from given force constants (8 atoms): 3 s on 4 vCPUs (AMD EPYC).", "phonopy, phonon density of states from given force constants (8 atoms): 3 s on 4 vCPUs (AMD EPYC).", "phonopy, phonon dispersion from given force constants (8 atoms): 1 s on 4 vCPUs (AMD EPYC).", "Together these used 56 vCPU-hours."]}}